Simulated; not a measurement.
{"material": "amorphous SiO₂/largely crystalline HfO₂ with an oxide layer of 75% Sn and 25% Ca", "family": "dipole layers between amorphous silica and largely crystalline hafnia", "design": {"dopant": "Ca", "codopant": "Sn", "share": 75}, "added_cations_1e14_per_cm2": {"Ca": 1.81, "Sn": 5.44}, "method": "Learned potentials made this structure. NEP89 quenched the two films, and PET-MAD relaxed them, and then, with every mass set to 25 u, melted the middle of the stack at 5000 K, held it at 3200 K for 4.5 ps, cooled it to 1400 K in 9 ps and then to 100 K, and relaxed it. r²SCAN at 500 eV (PAW, Γ point, dipole correction) then relaxed it for up to 12 steps, towards 0.12 eV/Å. Atoms tagged 0 stayed where the potentials put them, and those tagged 2 moved as one body. The undoped stacks' and crystalline oxides' values were calculated beforehand in the DFT code, with the same PAW files. A threshold shift is the vacuum step of a blank, which is the same stack with a layer of HfO₂, less this stack's.", "check_against_measurements": "This method missed its check: for six elements, differences between mean shifts were 0.32 V off, where 0.25 was allowed and predicting no change gives 0.44. That supports a large change's direction, and not its size. The other quantities are unchecked. No measured shift was compared for Ca. No measured shift was compared for Sn.", "limits": "There is no silicon channel, gate metal or fixed charge, and the layer was put at the interface by hand. The potentials have no explicit long-range electrostatics. PET-MAD's energies favour large dipoles more than r²SCAN's do, so it probably exaggerates differences between layers. The slab's free faces can set its gap. The melt's height is fixed by an assumed volume for each oxide, which the added thickness mostly repeats.", "note": "This is one small glass. Its step scatters from glass to glass by 0.6 to 1.2 V, depending on the layer, so only the mean of many is a prediction. A state's shares are as the DFT code divides it among the atoms, and another division would give other shares.", "zero_of_the_shifts": "The blank only adds HfO₂ to HfO₂, which should shift nothing, yet its vacuum step lies 0.26 ± 0.05 V from that of the stack with no layer, for an unknown cause. So the zero of these shifts is unsure by about that much, and those from the blank were mostly more negative than the measured ones. This layer's mean shift is negative from the blank and positive from the stack with no layer, so the calculation doesn't show which way it moves a threshold.", "threshold_shift_of_all_cells_V": {"mean": -0.205, "standard_error": 0.081, "cells": 120, "mean_from_the_stack_with_no_layer": 0.043}, "r2SCAN": {"vacuum_step_hafnia_less_silica_eV": -1.598, "slab_gap_eV": 2.908, "highest_filled_state_shares": {"Si": 0.04, "O": 0.94, "Hf": 0.0, "Sn": 0.0, "Ca": 0.01}, "lowest_empty_state_shares": {"Si": 0.02, "O": 0.61, "Hf": 0.03, "Sn": 0.32, "Ca": 0.01}, "threshold_shift_V": 0.332, "largest_force_left_eV_per_angstrom": 0.115, "dopants": {"Ca": {"effective_coordination_number": 4.12, "oxygen_bond_angstrom": 2.35, "share_of_its_oxygens_on_Si": 0.5, "share_of_its_oxygens_on_Hf": 0.4}, "Sn": {"effective_coordination_number": 5.37, "oxygen_bond_angstrom": 2.057, "share_of_its_oxygens_on_Si": 0.33, "share_of_its_oxygens_on_Hf": 0.58}}, "Si_O_Si_bridges": 43, "oxygens_on_one_Si": 10, "O_O_bonds": 0}, "structure_from_the_learned_potentials": {"cell_angstrom": [10.5, 10.5, 29.0], "elements": "Si O Si O O O O O O Si O O Si O O O Si O O O Si O O O Si O O O O O Si O Si Si Si Si Si Si O O O O O Si Si O O O Si O O Si O Si Si O O Si O Si O O O O Si O O O O O Si O O O O Hf O O O O Hf O O Hf O Hf Hf O O O O O Hf O Hf O Hf O Hf Hf Hf O Hf O Hf O Hf O Hf O O Hf O O Hf O Hf O O O O O O Hf Hf Hf Hf O O O O Hf O O O O O O O O O Hf O O O O O Sn O Sn O O Sn O O Sn Sn O O O Sn O Ca O O Ca", "tags": "1101011001111011100000001111101011110001110010010010100110011011100100011222211212221212111121121112121222112221121122111211122112222222111122121111111111111111111111", "positions_angstrom": [[7.815, 5.524, 13.481], [6.63, 10.065, 17.855], [9.562, 9.841, 6.482], [10.416, 7.543, 11.96], [8.583, 8.67, 5.874], [0.51, 2.843, 12.359], [3.026, 2.415, 11.471], [3.155, 3.699, 8.037], [9.185, 4.072, 5.777], [3.706, 5.39, 11.46], [2.786, 0.315, 9.88], [5.068, 0.796, 11.325], [7.566, 8.22, 9.696], [2.905, 9.26, 7.769], [4.037, 8.611, 10.166], [6.407, 3.056, 10.394], [2.745, 9.258, 9.407], [1.441, 1.63, 7.472], [7.373, 2.01, 5.956], [2.531, 6.176, 7.487], [7.741, 3.559, 6.408], [5.068, 5.57, 7.766], [2.299, 7.861, 5.546], [6.284, 1.317, 8.228], [3.47, 0.901, 11.23], [1.268, 3.163, 9.78], [9.133, 7.783, 9.853], [4.888, 4.418, 11.963], [8.08, 0.649, 12.327], [8.574, 0.166, 7.498], [8.545, 0.306, 10.808], [7.752, 3.458, 8.063], [5.041, 8.033, 11.321], [7.203, 2.372, 9.163], [6.226, 3.541, 11.937], [3.05, 0.206, 14.026], [7.122, 0.737, 6.971], [2.515, 6.272, 5.869], [0.587, 4.054, 7.492], [5.518, 8.95, 12.603], [6.198, 2.521, 13.232], [3.644, 5.607, 9.863], [2.121, 0.061, 5.568], [1.067, 1.28, 5.904], [9.401, 7.322, 13.2], [4.037, 5.784, 5.392], [10.129, 0.573, 5.569], [1.356, 8.503, 9.89], [3.575, 5.255, 8.321], [0.416, 9.106, 6.993], [7.524, 4.493, 12.293], [7.108, 8.424, 6.572], [7.697, 7.118, 13.034], [5.492, 5.781, 6.206], [1.964, 9.177, 6.443], [7.462, 9.756, 10.193], [6.37, 7.473, 10.52], [1.657, 3.068, 8.209], [7.347, 8.009, 8.132], [1.651, 3.301, 11.377], [9.991, 10.053, 10.857], [6.373, 9.893, 6.413], [4.184, 6.838, 12.064], [2.247, 4.797, 11.826], [10.4, 8.484, 10.62], [0.985, 2.749, 5.194], [1.237, 5.369, 5.321], [8.472, 1.622, 9.865], [6.233, 7.219, 5.94], [6.572, 4.59, 5.88], [0.334, 4.105, 5.892], [2.121, 1.389, 14.76], [2.513, 9.442, 14.838], [2.311, 8.233, 21.985], [0.548, 3.3, 23.8], [4.06, 7.12, 22.272], [5.806, 5.713, 21.786], [0.568, 1.62, 20.068], [3.702, 1.67, 20.06], [7.564, 0.493, 23.737], [5.993, 0.154, 19.742], [4.056, 3.304, 23.798], [0.555, 0.491, 23.743], [4.054, 1.869, 22.274], [7.648, 7.995, 16.326], [0.56, 7.117, 22.278], [9.287, 5.427, 19.648], [7.552, 3.302, 23.796], [7.429, 4.328, 19.785], [9.262, 1.625, 18.148], [0.543, 9.536, 19.9], [4.621, 0.561, 14.36], [9.303, 4.452, 23.373], [7.617, 9.483, 20.039], [5.822, 5.651, 19.639], [2.299, 0.456, 21.788], [9.325, 0.247, 19.671], [0.66, 3.258, 16.106], [7.615, 2.838, 18.383], [2.302, 4.452, 23.374], [2.19, 0.288, 19.591], [5.804, 2.984, 21.978], [0.512, 8.07, 18.448], [4.053, 5.743, 23.74], [0.55, 1.866, 22.271], [4.066, 8.552, 23.8], [7.631, 8.146, 18.395], [0.604, 6.794, 20.142], [5.805, 4.453, 23.368], [7.56, 8.552, 23.798], [5.811, 8.236, 21.977], [3.964, 8.156, 18.208], [9.197, 4.125, 18.018], [9.303, 5.712, 21.793], [2.333, 5.504, 19.662], [4.649, 9.049, 16.504], [9.313, 9.705, 23.369], [9.314, 8.234, 21.985], [1.679, 1.24, 17.76], [4.202, 1.939, 16.691], [4.205, 9.664, 19.521], [0.565, 8.549, 23.806], [9.276, 9.437, 18.066], [1.388, 10.239, 16.259], [0.395, 2.908, 18.175], [7.556, 1.868, 22.267], [5.813, 9.702, 23.368], [7.546, 6.826, 20.113], [6.944, 2.221, 16.234], [5.808, 0.46, 21.786], [7.551, 5.745, 23.745], [7.56, 7.119, 22.273], [4.057, 0.493, 23.742], [2.301, 2.98, 21.988], [9.309, 0.459, 21.782], [2.296, 5.708, 21.79], [2.523, 3.811, 17.91], [10.093, 0.448, 15.587], [4.033, 6.916, 20.106], [0.621, 4.34, 19.642], [0.554, 5.741, 23.75], [2.312, 9.702, 23.374], [7.706, 1.597, 20.147], [9.302, 2.987, 21.98], [0.357, 8.521, 16.433], [5.781, 4.235, 17.683], [2.21, 9.352, 18.004], [5.816, 3.74, 15.611], [6.808, 5.274, 14.755], [2.6, 3.045, 15.885], [6.995, 10.173, 14.83], [9.312, 6.882, 18.282], [8.975, 9.332, 15.779], [9.434, 5.737, 13.778], [3.977, 4.217, 15.097], [4.234, 2.936, 18.561], [5.661, 0.361, 16.261], [5.84, 1.814, 18.651], [5.786, 7.129, 18.211], [2.807, 0.036, 12.464], [6.189, 0.421, 12.944], [9.569, 8.633, 14.05], [10.109, 2.253, 14.169], [4.153, 4.439, 19.874], [2.313, 6.828, 18.132], [5.991, 7.912, 14.726]]}, "structure_after_r2SCAN": {"cell_angstrom": [10.5, 10.5, 29.0], "elements": "Si O Si O O O O O O Si O O Si O O O Si O O O Si O O O Si O O O O O Si O Si Si Si Si Si Si O O O O O Si Si O O O Si O O Si O Si Si O O Si O Si O O O O Si O O O O O Si O O O O Hf O O O O Hf O O Hf O Hf Hf O O O O O Hf O Hf O Hf O Hf Hf Hf O Hf O Hf O Hf O Hf O O Hf O O Hf O Hf O O O O O O Hf Hf Hf Hf O O O O Hf O O O O O O O O O Hf O O O O O Sn O Sn O O Sn O O Sn Sn O O O Sn O Ca O O Ca", "tags": "1101011001111011100000001111101011110001110010010010100110011011100100011222211212221212111121121112121222112221121122111211122112222222111122121111111111111111111111", "positions_angstrom": [[7.788, 5.398, 13.436], [6.412, 9.891, 17.529], [9.562, 9.841, 6.482], [10.419, 7.448, 11.916], [8.583, 8.67, 5.874], [0.557, 2.851, 12.333], [3.088, 2.422, 11.435], [3.155, 3.699, 8.037], [9.185, 4.072, 5.777], [3.746, 5.401, 11.453], [2.815, 0.379, 9.729], [5.082, 0.774, 11.202], [7.546, 8.215, 9.692], [2.905, 9.26, 7.769], [3.992, 8.62, 10.13], [6.408, 3.013, 10.382], [2.718, 9.293, 9.379], [1.441, 1.63, 7.472], [7.373, 2.01, 5.956], [2.531, 6.176, 7.487], [7.741, 3.559, 6.408], [5.068, 5.57, 7.766], [2.299, 7.861, 5.546], [6.284, 1.317, 8.228], [3.488, 0.912, 11.096], [1.293, 3.177, 9.782], [9.115, 7.806, 9.855], [5.026, 4.532, 11.926], [8.023, 0.781, 12.294], [8.574, 0.166, 7.498], [8.527, 0.306, 10.81], [7.752, 3.458, 8.063], [5.009, 8.019, 11.237], [7.215, 2.356, 9.144], [6.243, 3.496, 11.911], [2.887, 0.076, 13.783], [7.122, 0.737, 6.971], [2.515, 6.272, 5.869], [0.587, 4.054, 7.492], [5.515, 8.928, 12.494], [5.98, 2.498, 13.213], [3.646, 5.617, 9.863], [2.121, 0.061, 5.568], [1.067, 1.28, 5.904], [9.266, 7.249, 13.051], [4.037, 5.784, 5.392], [10.129, 0.573, 5.569], [1.329, 8.565, 9.887], [3.575, 5.255, 8.321], [0.416, 9.106, 6.993], [7.677, 4.191, 12.364], [7.108, 8.424, 6.572], [7.606, 6.885, 12.755], [5.492, 5.781, 6.206], [1.964, 9.177, 6.443], [7.435, 9.739, 10.246], [6.314, 7.448, 10.43], [1.657, 3.068, 8.209], [7.347, 8.009, 8.132], [1.705, 3.307, 11.365], [9.954, 10.035, 10.934], [6.373, 9.893, 6.413], [4.17, 6.86, 12.061], [2.317, 4.777, 11.852], [10.389, 8.474, 10.635], [0.985, 2.749, 5.194], [1.237, 5.369, 5.321], [8.489, 1.595, 9.831], [6.233, 7.219, 5.94], [6.572, 4.59, 5.88], [0.334, 4.105, 5.892], [1.912, 1.223, 14.479], [2.316, 9.286, 14.521], [1.992, 8.073, 21.601], [0.229, 3.139, 23.416], [3.741, 6.959, 21.888], [5.487, 5.552, 21.402], [0.246, 1.451, 19.699], [3.366, 1.524, 19.689], [7.245, 0.332, 23.353], [5.718, -0.048, 19.395], [3.737, 3.143, 23.415], [0.236, 0.33, 23.359], [3.735, 1.708, 21.89], [7.411, 7.82, 15.974], [0.241, 6.956, 21.895], [8.97, 5.249, 19.27], [7.233, 3.142, 23.412], [7.112, 4.151, 19.426], [8.944, 1.454, 17.787], [0.236, 9.366, 19.516], [4.444, 0.46, 14.144], [8.984, 4.292, 22.989], [7.336, 9.28, 19.698], [5.508, 5.462, 19.245], [1.98, 0.296, 21.404], [9.022, 0.076, 19.302], [0.355, 3.108, 15.743], [7.289, 2.664, 18.017], [1.983, 4.291, 22.99], [1.881, 0.127, 19.225], [5.485, 2.824, 21.594], [0.218, 7.896, 18.059], [3.734, 5.583, 23.356], [0.231, 1.706, 21.887], [3.748, 8.391, 23.416], [7.333, 7.948, 18.026], [0.301, 6.623, 19.76], [5.486, 4.293, 22.984], [7.241, 8.392, 23.414], [5.492, 8.076, 21.593], [3.653, 7.986, 17.87], [8.867, 3.951, 17.642], [8.984, 5.552, 21.409], [2.01, 5.328, 19.276], [4.394, 8.929, 16.21], [8.994, 9.544, 22.985], [8.995, 8.074, 21.601], [1.367, 1.074, 17.414], [3.878, 1.823, 16.344], [3.92, 9.5, 19.16], [0.246, 8.389, 23.422], [8.979, 9.267, 17.693], [1.126, 10.086, 15.904], [0.07, 2.741, 17.787], [7.236, 1.708, 21.883], [5.494, 9.541, 22.985], [7.228, 6.64, 19.728], [6.651, 2.088, 15.953], [5.489, 0.299, 21.402], [7.232, 5.584, 23.362], [7.241, 6.959, 21.889], [3.738, 0.332, 23.358], [1.982, 2.82, 21.604], [8.99, 0.299, 21.398], [1.978, 5.548, 21.406], [2.212, 3.676, 17.548], [9.851, 0.347, 15.293], [3.716, 6.756, 19.714], [0.3, 4.172, 19.254], [0.235, 5.581, 23.366], [1.993, 9.541, 22.99], [7.372, 1.415, 19.768], [8.983, 2.826, 21.596], [0.072, 8.374, 16.049], [5.458, 4.07, 17.35], [1.925, 9.185, 17.648], [5.543, 3.571, 15.223], [6.652, 5.149, 14.593], [2.295, 2.944, 15.516], [6.805, 10.111, 14.673], [9.02, 6.706, 17.916], [8.674, 9.267, 15.501], [9.359, 5.76, 13.83], [3.704, 4.092, 14.746], [3.918, 2.774, 18.199], [5.373, 0.259, 16.041], [5.5, 1.584, 18.257], [5.481, 6.955, 17.823], [2.756, -0.046, 12.208], [6.118, 0.358, 12.846], [9.183, 8.685, 13.701], [9.78, 2.072, 13.809], [3.833, 4.269, 19.525], [1.999, 6.657, 17.75], [5.718, 7.728, 14.504]]}, "run_times": ["melt and quench of 2 cells with the learned potential PET-MAD, 64 runs (166 atoms): 2,030 to 5,473 s each on 4 vCPUs (AMD EPYC, Intel Xeon).", "r²SCAN relaxation, 126 runs (166 atoms): 122 to 878 s each on 16 vCPUs (AMD EPYC, Intel Xeon).", "HSE06 single point, 4 runs (166 atoms): 543 to 712 s each on 16 vCPUs (AMD EPYC, Intel Xeon)."]}